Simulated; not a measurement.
{"formula": "La3CrWO6S3", "space_group": "P6_3/m", "property": "surface energy and band edges", "of": {"face": "(1 1 -2 0)", "termination": "half a plane of La, with S at 0.44 Å beneath it as cut"}, "method": {"name": "r²SCAN on a slab, with HSE06 for the band edges that are marked so", "program": "dft", "known_error": "Magnets with a gap are untested, and on ten faces of other crystals ionisation energies were on average 0.8 eV too low in r²SCAN and 0.4 eV off in HSE06, and up to 1.7 and 1.1 too low."}, "notes": ["The slab was started in the crystal's magnetic order, and no other was tried at the face.", "The moments are sizes, for each element's outermost atoms, however deep those lie. Each is within a sphere whose radius is about 0.4 of its atom's shortest bond, so a change in that bond at the face changes the value by that alone.", "The cut leaves half of one plane on each side, and a face that ends in a whole plane can have very different values.", "The cut breaks 13.2 La–O (2.44 to 2.74 Å) and 8.8 La–S (3.01 to 3.19 Å) bonds per nm², for the two new faces together.", "The slab's atoms weren't shaken in DFT, so any distortion that orders the orbitals at the face may have been missed. In our tests with a U on six faces whose ions have a choice of orbitals, shaking lowered two surface energies, by 12 and 23%.", "The slab is bare and stoichiometric. A learned potential (PET-OMat) chose its cut and starting positions, from which r²SCAN relaxed it, with its middle held. A reconstruction may have been missed.", "The values leave out spin–orbit coupling.", "The remaining notes are on the crystal's structure and ground state.", "r²SCAN can choose the wrong magnetic order, or give one to a crystal that really has none."], "caution": "The crystal's structure or ground state is in some doubt; see the notes after the results.", "values": {"surface_energy_J_per_m2": 0.91, "ionisation_energy_eV": 4.06, "electron_affinity_eV": 2.11, "ionisation_energy_hse06_eV": 4.33, "electron_affinity_hse06_eV": 1.69, "gap_at_face_eV": 1.95, "tensile_surface_stress_averaged_over_directions_N_per_m": 0.6, "outer_atoms_move_out_from_slab_middle_A": {"La": -0.48}, "moment_within_spheres_of_topmost_atoms_μB": {"Cr": 2.53}, "their_moment_within_spheres_in_the_crystal_μB": {"Cr": 2.54}}, "structure": {"cell": {"a": 9.455, "c": 5.553}, "sites": [["La", "6h", 0.4081, 0.0889, 0.25], ["Cr", "2b", 0, 0, 0], ["W", "2c", "1/3", "2/3", 0.25], ["O", "12i", 0.1631, 0.5284, 0.0265], ["S", "6h", 0.0442, 0.8199, 0.25]], "relaxed_in": "r²SCAN", "starting_structure": "a calculated one from the Materials Project", "slab": {"atoms": 140, "thickness_A": 23.6, "surface_cell": {"a": 5.55, "b": 16.38, "gamma": 90.0}}}, "ground_state": {"method": "r²SCAN", "program": "dft", "energy_above_hull_meV_per_atom": 0, "magnetic_order": "antiferromagnetic"}, "notes_on_the_results": {"notes": ["The remaining notes are on the crystal's structure and ground state.", "Without a U, the gap in r²SCAN of a compound with moments on an open d shell can be several times too narrow."]}, "run_times": {"this_property": ["The learned potential PET-OMat, first guess at the structure, which DFT may not use (28 atoms): 15 s on 4 vCPUs (AMD EPYC).", "The learned potential PET-OMat, screening and relaxations of candidate slabs, 3 runs: from 82 s (at most 96 atoms, 1 face) to 8.5 min (at most 200 atoms, 9 faces) on 16 vCPUs (AMD EPYC), summing to 13 min.", "r²SCAN relaxation in a fixed cell, 4 runs (spin-polarised, cell with vacuum): from 94 s (56 atoms, 6 k-points, 8 steps) to 3.3 min (140 atoms, 3 k-points, 6 steps) on 16 vCPUs (AMD EPYC), summing to 8.7 min.", "r²SCAN single point, 10 runs (spin-polarised): from 11 s (28 atoms, 36 k-points) to 4.6 min (140 atoms, 8 k-points, cell with vacuum) on 16 vCPUs (AMD EPYC), summing to 20 min.", "r²SCAN single point (84 atoms, 60 k-points, spin-polarised, cell with vacuum): 12 min on 32 vCPUs (AMD EPYC).", "r²SCAN single point with band energies, 3 runs (spin-polarised): from 15 s (28 atoms, 36 k-points, bands at 1 k-point) to 13 min (140 atoms, 8 k-points, bands at 22 k-points, cell with vacuum) on 16 vCPUs (AMD EPYC), summing to 19 min.", "HSE06 single point with band energies (28 atoms, 36 k-points, bands at 3 k-points, spin-polarised): 2.3 min on 16 vCPUs (AMD EPYC).", "HSE06 single point, 2 runs (spin-polarised, cell with vacuum): 5.0 min (56 atoms, 6 k-points) and 7.1 min (84 atoms, 3 k-points) on 16 vCPUs (AMD EPYC).", "Together these used 26 vCPU-hours.", "These runs were for 3 cuts of its faces together."]}}